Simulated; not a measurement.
{"formula": "CdC2O4·3H2O", "space_group": "P-1", "property": "refractive index and optical absorption", "method": {"name": "r²SCAN+rVV10 by independent particles, moved to HSE06's gap, without excitons, local fields, phonons or spin–orbit coupling", "program": "dft", "known_error": "In our tests on 54 crystals with direct gaps over 1.2 eV, it missed the refractive index measured below the gap by 3% on average, while Abbe numbers were about a quarter too high, and absorption near the edge was often only half the measured."}, "notes": ["Local fields would lower the index and the absorption most for light polarised perpendicular to its layers. In our tests on four layered semiconductors, that index less the one within the layers was 0.2 to 0.6 too high, so a large birefringence may be half the real one, and a small one many times too small or of the wrong sign.", "Coordinates of k are in the reciprocal axes of the conventional cell.", "The remaining notes are on the crystal's structure and ground state.", "The gap in r²SCAN+rVV10 is typically 20 to 30% too narrow, by our tests."], "structure": {"cell": {"a": 5.98, "b": 6.501, "c": 8.352, "alpha": 74.53, "beta": 73.57, "gamma": 80.72}, "sites": [["Cd", "2i", 0.0497, 0.2978, 0.2049], ["H", "2i", 0.0379, 0.8887, 0.1445], ["H", "2i", 0.2405, 1.0093, 0.5678], ["H", "2i", 0.2815, 0.9023, 0.1683], ["H", "2i", 0.3969, 0.8386, 0.6808], ["H", "2i", 0.388, 0.7619, 0.4148], ["H", "2i", 0.3986, 0.3041, 0.722], ["C", "2i", 0.0592, 0.3961, 0.5486], ["C", "2i", 0.4325, 0.584, 0.9414], ["O", "2i", 0.0875, 0.3937, 0.6928], ["O", "2i", 0.1183, 0.2423, 0.4771], ["O", "2i", 0.1581, -0.0133, 0.1135], ["O", "2i", 0.2215, 0.5566, 0.9622], ["O", "2i", 0.2868, 0.8551, 0.6087], ["O", "2i", 0.4318, 0.7231, 0.3034], ["O", "2i", 0.459, 0.2673, 0.1641]], "relaxed_in": "r²SCAN+rVV10", "starting_structure": "a measured one from the Crystallography Open Database"}, "values": {"refractive_index_at_long_wavelengths": 1.59, "electronic_permittivity": 2.52, "refractive_index_at_589_nm": 1.6, "refractive_index_at_589_nm_by_polarisation": {"at 44° from b": 1.58, "at 52° from b": 1.6, "at 28° from c": 1.62}, "birefringence_at_long_wavelengths": 0.037, "birefringence_at_589_nm": 0.038, "abbe_number": 56, "onset_of_direct_absorption_at_1_per_μm_eV": 5.59, "onset_above_band_gap_eV": 0.2, "onset_of_direct_absorption_at_10_per_μm_eV": 6.5, "direct_absorption_at_589_nm_per_μm": 0, "efficiency_of_an_ideal_solar_cell_0.5_μm_thick_by_direct_absorption_percent": 0.0}, "ground_state": {"method": "r²SCAN+rVV10", "program": "dft", "energy_above_hull_meV_per_atom": 37, "magnetic_order": "none"}, "notes_on_the_results": {"notes": ["Every transition is moved up by 1.35 eV, which makes the least direct gap 5.42 eV, as in HSE06. The band gap in HSE06 is 5.39 eV, and without phonons nothing is absorbed between the two.", "The transition across r²SCAN+rVV10's least direct gap, at the zone-boundary point k = (0, 0.5, 0), is forbidden or nearly so: its Kane energy 2|p|²/m is under 0.01 eV. The first transition at that point whose mean Kane energy is 1 eV or more lies 2.50 eV higher.", "Some polarisation reaches 1 per μm at 5.49 eV, and at 5.83 eV all of them do, a spread of 0.35 eV. The first polarisation lies at 34° from c and the last at 31° from a, 27° apart. In between, the strongest absorption falls back to 1.4 per μm, at 5.71 eV.", "Up to 12 eV, the mean ε₂, smoothed, has peaks of 2.0 at 6.9 eV, 2.1 at 9.5 eV and 2.2 at 10.4 eV.", "The onsets share the error of HSE06's gap. In our tests on crystals other than halides to which it gave 4 to 6 eV, HSE06 missed 14 measured band gaps by 0.4 eV on average, nearly always too narrow, and 28 edges of absorption by as much, either way."]}, "run_times": {"this_property": ["HSE06 single point with band energies (32 atoms, 18 k-points, bands at 11 k-points): 34 s on 16 vCPUs (AMD EPYC).", "r²SCAN+rVV10 single point with independent-particle optics, 2 runs (32 atoms, 60 k-points): 19 s (1 k-point for the optics, 48 empty bands) and 3.9 min (75 empty bands) on 16 vCPUs (AMD EPYC).", "Together these used 76 vCPU-minutes."]}}